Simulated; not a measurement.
{"formula": "Ga5Sn4", "space_group": "I4/mmm", "property": "Mössbauer parameters", "of": {"nucleus": "119Sn"}, "method": {"name": "r²SCAN", "program": "dft", "known_error": "In our tests its isomer shifts missed 27 measured ones by 0.12 mm/s on average, and its splittings were typically a quarter off, and too large for tin(II)."}, "notes": ["The parameters are for atoms at rest. Velocities are for the γ ray of 23.87 keV. The splitting has the sign of eQVzz, for the excited level's tabulated quadrupole moment Q of −132 mb (Stone, IAEA, INDC(NDS)-0833, 2021).", "The isomer shift is against CaSnO₃ or SnO₂, from the density at the nucleus by a straight line that is fitted to the measured shifts of 27 sites. How well it ranks similar crystals hasn't been tested.", "Spin–orbit coupling is left out, which can move the gradients at and beside Sn. In our tests it moved some heavy elements' by next to nothing, and Bi's in Bi₂Se₃ by over half.", "The remaining notes are on the crystal's structure and ground state.", "r²SCAN puts grey tin, the reference for Sn, about 0.1 eV per atom too far below white tin, the metal (against the real difference in Mehl et al., arXiv:2010.07168). So a metal's formation energy can be about 0.1 eV too high for each Sn atom, as our fit to measured intermetallics also finds, with a wide scatter. That changes its energy above the hull only where elemental Sn is a competing phase."], "values": {"sites": {"Sn": {"isomer_shift_mm_per_s": 2.79, "quadrupole_splitting_mm_per_s": 0.25, "Vzz_1e21_V_per_m2": -2.88, "asymmetry": 0.47, "Vzz_axis": "along c"}}}, "structure": {"cell": {"a": 9.956, "c": 4.057}, "sites": [["Ga", "2a", 0, 0, 0], ["Ga", "8h", 0.3425, 0.3425, 0], ["Sn", "8i", 0.3162, 0, 0]], "relaxed_in": "r²SCAN", "starting_structure": "a calculated one from the Alexandria database"}, "ground_state": {"method": "r²SCAN", "program": "dft", "energy_above_hull_meV_per_atom": 216, "magnetic_order": "none"}, "notes_on_the_results": {"notes": ["At Sn, a coarser mesh of k-points changes the quadrupole splitting by 0.02 mm/s.", "By Löwdin's projections, Sn's valence shell holds 1.55 s and 2.23 p electrons, of which the p orbital along the axis of Vzz holds 0.76 electrons, and the two across it 0.74 each on average. These counts move charge from anions to cations, so they compare only between sites with like neighbours, and to about 0.03 electron. In our tests an imbalance of under 0.2 electron followed the gradient poorly. In a few test crystals an s electron was worth about +3.6 mm/s of shift, and a p electron −0.4."]}, "run_times": {"this_property": ["r²SCAN single point with electric field gradients (9 atoms, 2,187 k-points): 15 s on 16 vCPUs (Intel Xeon).", "r²SCAN single point with electric field gradients (9 atoms, 1,029 k-points): 61 s on 4 vCPUs (Intel Xeon).", "r²SCAN single point (9 atoms, 648 k-points): 34 s on 4 vCPUs (Intel Xeon).", "Together these used 10 vCPU-minutes."]}}